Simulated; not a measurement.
{"formula": "Zr3CoNiAuAl3", "space_group": "P-6", "property": "a calculation that gave no result", "of": {"calculation": "a Mössbauer calculation", "settings": {"element": "Au"}}, "method": {"name": "a Mössbauer calculation, for the crystal as relaxed in r²SCAN", "program": "dft"}, "caution": "The crystal's structure or ground state is in some doubt; see the notes after the results.", "structure": {"cell": {"a": 7.06, "c": 3.475}, "sites": [["Zr", "3j", 0.3059, 0.0554, 0], ["Co", "1b", 0, 0, 0.5], ["Ni", "1c", "1/3", "2/3", 0], ["Au", "1f", "2/3", "1/3", 0.5], ["Al", "3k", 0.0866, 0.6629, 0.5]], "relaxed_in": "r²SCAN", "starting_structure": "a calculated one from the Open Quantum Materials Database"}, "ground_state": {"method": "r²SCAN", "program": "dft", "energy_above_hull_meV_per_atom": 0, "magnetic_order": "antiferromagnetic", "kind_of_order_is_decided_in_this_method": false}, "notes_on_the_results": {"notes": ["The electrons settled in another state when they were calculated again.", "The remaining notes are on the crystal's structure and ground state.", "The magnetic order is undecided, since the lowest states are too close to rank with confidence. DFT often gives a metal weak moments that the real one lacks, so this one's may not be real."]}, "run_times": {"this_calculation": ["r²SCAN single point with electric field gradients (18 atoms, 288 k-points, spin-polarised, 800 eV cutoff): 6.6 min on 16 vCPUs (AMD EPYC)."]}}